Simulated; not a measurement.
{"formula": "RbZnTiCl6", "space_group": "C2", "property": "altermagnetism and spin splitting", "method": {"name": "r²SCAN+U+rVV10 (U = 1.4 eV on Ti)", "program": "dft", "known_error": "Its classing of a given order agreed with a second analysis for all 137 antiferromagnets in our tests, so it is as sure as the calculated order and structure."}, "notes": ["These values belong to the calculated collinear order, which may well not be the real one, and another order would have others.", "The remaining notes are on the crystal's structure and ground state.", "The crystal's structure is within 0.1 Å of space group P312.", "In our tests on five chlorides and bromides, the gap in r²SCAN with a U was up to 1.5 eV too narrow.", "r²SCAN+U+rVV10 can choose the wrong magnetic order, or give one to a crystal that really has none.", "A U can give moments to a compound with one d electron that really has none, as it does the metal SrVO₃, and VO₂, whose ions really pair.", "With a U, an order of the d orbitals can distort a crystal far more than it really does."], "caution": "The crystal's structure or ground state is in some doubt; see the notes after the results.", "values": {"is_altermagnet": false, "largest_spin_moment_within_a_sphere_μB": 0.83}, "structure": {"cell": {"a": 6.366, "b": 10.992, "c": 7.207, "beta": 90.32}, "sites": [["Rb", "2a", 0, 0, 0], ["Zn", "2b", 0, 0.3294, 0.5], ["Ti", "2b", 0, 0.6665, 0.5], ["Cl", "4c", 0.1295, 0.4999, 0.6919], ["Cl", "4c", 0.1829, 0.8135, 0.6927], ["Cl", "4c", 0.1879, 0.186, 0.696]], "relaxed_in": "r²SCAN+U+rVV10 (U = 1.4 eV on Ti)", "starting_structure": "a calculated one from the Alexandria database"}, "ground_state": {"method": "r²SCAN+U+rVV10", "program": "dft", "energy_above_hull_meV_per_atom": 32, "magnetic_order": "antiferromagnetic", "kind_of_order_is_decided_in_this_method": false}, "notes_on_the_results": {"notes": ["In the calculated order, spins are opposed in 2/3 of the Ti–Ti pairs at 6.36 Å and in all at 7.21 Å. The real crystal's pattern can be another.", "It isn't an altermagnet, since a translation takes one spin's atoms to the other's, which makes the two spins' bands the same at every k-point. None of the orders that were searched is one.", "The remaining notes are on the crystal's structure and ground state.", "The crystal's relaxation began in space group P312 with 9 atoms in the primitive cell, and didn't keep that symmetry.", "The magnetic order is undecided, since the lowest states are too close to rank with confidence.", "The gap depends on the order: in r²SCAN+U+rVV10 and on the same k-points, another state, with a net moment of 1.0 μB per formula unit, has a gap that is 0.14 eV narrower."]}}